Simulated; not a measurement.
{"series": "on several surfaces: AlEt₃ monomer binds at X–H and loses Et as C₂H₆", "what_changes": "the surface", "about": "These values are gathered from the members' own records, and the series may have further members that aren't given here. A pair of members is compared in the methods that have both. The methods disagree on it if two put it in opposite orders, each by more than any stated margin, and it's otherwise too close to tell if one is within that margin. Signs are counted likewise. A percentage is null where the mean size is within the margin. Agreement between methods doesn't show that they're right.", "quantities": [{"quantity": "the barrier from the lowest earlier minimum on the surface to the saddle, in eV", "methods_and_checks": ["Plane-wave PAW DFT on slabs in VASP 6.6.1, with no zero-point terms. A learned potential proposed the structures, r²SCAN+rVV10 converged them, and any other method is a single point on those. This sort of step missed our check against measurements. Against 4 measured apparent activation energies, of silanes with silica's OH and of water with Al–CH₃, with zero-point terms added, r²SCAN+rVV10 was off by 0.27 eV on average (31% of their mean size), and too low in 2. On the same structures the error was 0.26 eV (30%) in HSE06-D3(BJ), 0.28 eV (33%) in rev-vdW-DF2, 0.48 eV (56%) in RPBE. Of 5 differences over 0.3 eV between those cases, r²SCAN+rVV10 had the right sign in 3, and was off by 0.45 eV (55%) on average. One reference was measured in supercritical CO₂, and one is our slope through two measured rates. No barrier of a metal precursor, or on a nitride, was checked. As a rough test of energies, one molecule's ligand exchanges in r²SCAN+rVV10 released this share of a whole cycle's measured heat, which includes the film's condensation: 72% for Al₂O₃. These checks, and any counts of repeated searches, are from calculations in our DFT code, another code. On our DFT code's structures for 81 cases, VASP's barriers and energies differed from that code's by a mean 0.016 eV in r²SCAN+rVV10 (1.4% of their mean size), by 0.009 eV or less in HSE06-D3(BJ) and RPBE (under 1%), and by 0.031 eV in rev-vdW-DF2 (3%). In the 38 quickest of 64 cases that were repeated whole, r²SCAN+rVV10's values differed by a median 0.013 eV (1%). But three of those searches ended with another path or site, and had values up to fourfold, or 1.5 eV, apart. RPBE has no dispersion term, so can put a state that dispersion binds, as it does a large adsorbed molecule, far too high. The methods' agreement is therefore also counted without it."], "members": [{"member": "amorphous InGaZnO₄ with 6.9 OH per nm²", "note": "It lies at whichever site of one amorphous patch its own search chose, so a difference from another member can be that of their sites.", "r²SCAN+rVV10": 0.43, "HSE06-D3(BJ)": 0.48, "rev-vdW-DF2": 0.35, "RPBE": 0.29}, {"member": "hydroxylated monoclinic HfO₂(001), with 7.6 bridging OH per nm²", "r²SCAN+rVV10": 0.32, "HSE06-D3(BJ)": 0.35, "rev-vdW-DF2": 0.23, "RPBE": 0.11}, {"member": "hydroxylated monoclinic ZrO₂(-111), with 4.5 bridging OH per nm²", "r²SCAN+rVV10": 0.53, "HSE06-D3(BJ)": 0.54, "rev-vdW-DF2": 0.57, "RPBE": 0.8}], "agreement": {"margin": 0.03, "all methods but RPBE": {"on_each_member's_sign": {"agree": 3, "disagree": 0}, "on_each_pair's_order": {"agree": 3, "disagree": 0}}, "all methods": {"on_each_member's_sign": {"agree": 3, "disagree": 0}, "on_each_pair's_order": {"agree": 3, "disagree": 0}}, "HSE06-D3(BJ) against r²SCAN+rVV10": {"on_each_member's_sign": {"agree": 3, "disagree": 0}, "on_each_pair's_order": {"agree": 3, "disagree": 0}, "mean_difference": 0.03, "mean_absolute_difference_as_percent_of_the_mean_size": 7.0, "mean_absolute_difference_in_changes_between_members_as_percent_of_their_mean_size": 19.0}, "rev-vdW-DF2 against r²SCAN+rVV10": {"on_each_member's_sign": {"agree": 3, "disagree": 0}, "on_each_pair's_order": {"agree": 3, "disagree": 0}, "mean_difference": -0.0433, "mean_absolute_difference_as_percent_of_the_mean_size": 16.4, "mean_absolute_difference_in_changes_between_members_as_percent_of_their_mean_size": 61.9}, "RPBE against r²SCAN+rVV10": {"on_each_member's_sign": {"agree": 3, "disagree": 0}, "on_each_pair's_order": {"agree": 3, "disagree": 0}, "mean_difference": -0.0267, "mean_absolute_difference_as_percent_of_the_mean_size": 48.4, "mean_absolute_difference_in_changes_between_members_as_percent_of_their_mean_size": 228.6}}}, {"quantity": "the largest rise on the whole way from the reactants to the products, any desorption included, in eV", "methods_and_checks": ["Plane-wave PAW DFT on slabs in VASP 6.6.1, with no zero-point terms. A learned potential proposed the structures, r²SCAN+rVV10 converged them, and any other method is a single point on those. This sort of step missed our check against measurements. Against 4 measured apparent activation energies, of silanes with silica's OH and of water with Al–CH₃, with zero-point terms added, r²SCAN+rVV10 was off by 0.27 eV on average (31% of their mean size), and too low in 2. On the same structures the error was 0.26 eV (30%) in HSE06-D3(BJ), 0.28 eV (33%) in rev-vdW-DF2, 0.48 eV (56%) in RPBE. Of 5 differences over 0.3 eV between those cases, r²SCAN+rVV10 had the right sign in 3, and was off by 0.45 eV (55%) on average. One reference was measured in supercritical CO₂, and one is our slope through two measured rates. No barrier of a metal precursor, or on a nitride, was checked. As a rough test of energies, one molecule's ligand exchanges in r²SCAN+rVV10 released this share of a whole cycle's measured heat, which includes the film's condensation: 72% for Al₂O₃. These checks, and any counts of repeated searches, are from calculations in our DFT code, another code. On our DFT code's structures for 81 cases, VASP's barriers and energies differed from that code's by a mean 0.016 eV in r²SCAN+rVV10 (1.4% of their mean size), by 0.009 eV or less in HSE06-D3(BJ) and RPBE (under 1%), and by 0.031 eV in rev-vdW-DF2 (3%). In the 38 quickest of 64 cases that were repeated whole, r²SCAN+rVV10's values differed by a median 0.013 eV (1%). But three of those searches ended with another path or site, and had values up to fourfold, or 1.5 eV, apart. RPBE has no dispersion term, so can put a state that dispersion binds, as it does a large adsorbed molecule, far too high. The methods' agreement is therefore also counted without it."], "members": [{"member": "amorphous InGaZnO₄ with 6.9 OH per nm²", "note": "It lies at whichever site of one amorphous patch its own search chose, so a difference from another member can be that of their sites.", "r²SCAN+rVV10": 0.43, "HSE06-D3(BJ)": 0.48, "rev-vdW-DF2": 0.35, "RPBE": 0.29}, {"member": "hydroxylated monoclinic HfO₂(001), with 7.6 bridging OH per nm²", "r²SCAN+rVV10": 0.32, "HSE06-D3(BJ)": 0.35, "rev-vdW-DF2": 0.23, "RPBE": 0.3}, {"member": "hydroxylated monoclinic ZrO₂(-111), with 4.5 bridging OH per nm²", "r²SCAN+rVV10": 0.53, "HSE06-D3(BJ)": 0.54, "rev-vdW-DF2": 0.57, "RPBE": 0.8}], "agreement": {"margin": 0.03, "all methods but RPBE": {"on_each_member's_sign": {"agree": 3, "disagree": 0}, "on_each_pair's_order": {"agree": 3, "disagree": 0}}, "all methods": {"on_each_member's_sign": {"agree": 3, "disagree": 0}, "on_each_pair's_order": {"agree": 2, "disagree": 0, "too_close_to_tell": 1}}, "HSE06-D3(BJ) against r²SCAN+rVV10": {"on_each_member's_sign": {"agree": 3, "disagree": 0}, "on_each_pair's_order": {"agree": 3, "disagree": 0}, "mean_difference": 0.03, "mean_absolute_difference_as_percent_of_the_mean_size": 7.0, "mean_absolute_difference_in_changes_between_members_as_percent_of_their_mean_size": 19.0}, "rev-vdW-DF2 against r²SCAN+rVV10": {"on_each_member's_sign": {"agree": 3, "disagree": 0}, "on_each_pair's_order": {"agree": 3, "disagree": 0}, "mean_difference": -0.0433, "mean_absolute_difference_as_percent_of_the_mean_size": 16.4, "mean_absolute_difference_in_changes_between_members_as_percent_of_their_mean_size": 61.9}, "RPBE against r²SCAN+rVV10": {"on_each_member's_sign": {"agree": 3, "disagree": 0}, "on_each_pair's_order": {"agree": 2, "disagree": 0, "too_close_to_tell": 1}, "mean_difference": 0.0367, "mean_absolute_difference_as_percent_of_the_mean_size": 33.6, "mean_absolute_difference_in_changes_between_members_as_percent_of_their_mean_size": 195.2}}}, {"quantity": "the saddle's energy from the gas, in eV", "methods_and_checks": ["Plane-wave PAW DFT on slabs in VASP 6.6.1, with no zero-point terms. A learned potential proposed the structures, r²SCAN+rVV10 converged them, and any other method is a single point on those. This sort of step missed our check against measurements. Against 4 measured apparent activation energies, of silanes with silica's OH and of water with Al–CH₃, with zero-point terms added, r²SCAN+rVV10 was off by 0.27 eV on average (31% of their mean size), and too low in 2. On the same structures the error was 0.26 eV (30%) in HSE06-D3(BJ), 0.28 eV (33%) in rev-vdW-DF2, 0.48 eV (56%) in RPBE. Of 5 differences over 0.3 eV between those cases, r²SCAN+rVV10 had the right sign in 3, and was off by 0.45 eV (55%) on average. One reference was measured in supercritical CO₂, and one is our slope through two measured rates. No barrier of a metal precursor, or on a nitride, was checked. As a rough test of energies, one molecule's ligand exchanges in r²SCAN+rVV10 released this share of a whole cycle's measured heat, which includes the film's condensation: 72% for Al₂O₃. These checks, and any counts of repeated searches, are from calculations in our DFT code, another code. On our DFT code's structures for 81 cases, VASP's barriers and energies differed from that code's by a mean 0.016 eV in r²SCAN+rVV10 (1.4% of their mean size), by 0.009 eV or less in HSE06-D3(BJ) and RPBE (under 1%), and by 0.031 eV in rev-vdW-DF2 (3%). In the 38 quickest of 64 cases that were repeated whole, r²SCAN+rVV10's values differed by a median 0.013 eV (1%). But three of those searches ended with another path or site, and had values up to fourfold, or 1.5 eV, apart. RPBE has no dispersion term, so can put a state that dispersion binds, as it does a large adsorbed molecule, far too high. The methods' agreement is therefore also counted without it."], "members": [{"member": "amorphous InGaZnO₄ with 6.9 OH per nm²", "note": "It lies at whichever site of one amorphous patch its own search chose, so a difference from another member can be that of their sites.", "r²SCAN+rVV10": -1.69, "HSE06-D3(BJ)": -1.6, "rev-vdW-DF2": -1.44, "RPBE": -0.04}, {"member": "hydroxylated monoclinic HfO₂(001), with 7.6 bridging OH per nm²", "r²SCAN+rVV10": -1.71, "HSE06-D3(BJ)": -1.73, "rev-vdW-DF2": -1.42, "RPBE": 0.3}, {"member": "hydroxylated monoclinic ZrO₂(-111), with 4.5 bridging OH per nm²", "r²SCAN+rVV10": -1.7, "HSE06-D3(BJ)": -1.86, "rev-vdW-DF2": -1.32, "RPBE": 0.4}], "agreement": {"margin": 0.03, "all methods but RPBE": {"on_each_member's_sign": {"agree": 3, "disagree": 0}, "on_each_pair's_order": {"agree": 0, "disagree": 2, "too_close_to_tell": 1}}, "all methods": {"on_each_member's_sign": {"agree": 1, "disagree": 2}, "on_each_pair's_order": {"agree": 0, "disagree": 3}}, "HSE06-D3(BJ) against r²SCAN+rVV10": {"on_each_member's_sign": {"agree": 3, "disagree": 0}, "on_each_pair's_order": {"agree": 0, "disagree": 0, "too_close_to_tell": 3}, "mean_difference": -0.03, "mean_absolute_difference_as_percent_of_the_mean_size": 5.3, "mean_absolute_difference_in_changes_between_members_as_percent_of_their_mean_size": null}, "rev-vdW-DF2 against r²SCAN+rVV10": {"on_each_member's_sign": {"agree": 3, "disagree": 0}, "on_each_pair's_order": {"agree": 0, "disagree": 0, "too_close_to_tell": 3}, "mean_difference": 0.307, "mean_absolute_difference_as_percent_of_the_mean_size": 18.0, "mean_absolute_difference_in_changes_between_members_as_percent_of_their_mean_size": null}, "RPBE against r²SCAN+rVV10": {"on_each_member's_sign": {"agree": 1, "disagree": 2}, "on_each_pair's_order": {"agree": 0, "disagree": 0, "too_close_to_tell": 3}, "mean_difference": 1.92, "mean_absolute_difference_as_percent_of_the_mean_size": 112.9, "mean_absolute_difference_in_changes_between_members_as_percent_of_their_mean_size": null}}}, {"quantity": "the adsorption energy, in eV", "methods_and_checks": ["Plane-wave PAW DFT on slabs in VASP 6.6.1, with no zero-point terms. A learned potential proposed the structures, r²SCAN+rVV10 converged them, and any other method is a single point on those. This sort of step missed our check against measurements. Against 4 measured apparent activation energies, of silanes with silica's OH and of water with Al–CH₃, with zero-point terms added, r²SCAN+rVV10 was off by 0.27 eV on average (31% of their mean size), and too low in 2. On the same structures the error was 0.26 eV (30%) in HSE06-D3(BJ), 0.28 eV (33%) in rev-vdW-DF2, 0.48 eV (56%) in RPBE. Of 5 differences over 0.3 eV between those cases, r²SCAN+rVV10 had the right sign in 3, and was off by 0.45 eV (55%) on average. One reference was measured in supercritical CO₂, and one is our slope through two measured rates. No barrier of a metal precursor, or on a nitride, was checked. As a rough test of energies, one molecule's ligand exchanges in r²SCAN+rVV10 released this share of a whole cycle's measured heat, which includes the film's condensation: 72% for Al₂O₃. These checks, and any counts of repeated searches, are from calculations in our DFT code, another code. On our DFT code's structures for 81 cases, VASP's barriers and energies differed from that code's by a mean 0.016 eV in r²SCAN+rVV10 (1.4% of their mean size), by 0.009 eV or less in HSE06-D3(BJ) and RPBE (under 1%), and by 0.031 eV in rev-vdW-DF2 (3%). In the 38 quickest of 64 cases that were repeated whole, r²SCAN+rVV10's values differed by a median 0.013 eV (1%). But three of those searches ended with another path or site, and had values up to fourfold, or 1.5 eV, apart. RPBE has no dispersion term, so can put a state that dispersion binds, as it does a large adsorbed molecule, far too high. The methods' agreement is therefore also counted without it."], "members": [{"member": "amorphous InGaZnO₄ with 6.9 OH per nm²", "note": "It lies at whichever site of one amorphous patch its own search chose, so a difference from another member can be that of their sites.", "r²SCAN+rVV10": -2.12, "HSE06-D3(BJ)": -2.08, "rev-vdW-DF2": -1.79, "RPBE": -0.33}, {"member": "hydroxylated monoclinic HfO₂(001), with 7.6 bridging OH per nm²", "r²SCAN+rVV10": -2.03, "HSE06-D3(BJ)": -2.08, "rev-vdW-DF2": -1.65, "RPBE": 0.19}, {"member": "hydroxylated monoclinic ZrO₂(-111), with 4.5 bridging OH per nm²", "note": "In its adsorbed state a bond of the surface's own has already changed.", "r²SCAN+rVV10": -2.23, "HSE06-D3(BJ)": -2.4, "rev-vdW-DF2": -1.89, "RPBE": -0.4}], "agreement": {"margin": 0.03, "all methods but RPBE": {"on_each_member's_sign": {"agree": 3, "disagree": 0}, "on_each_pair's_order": {"agree": 2, "disagree": 0, "too_close_to_tell": 1}}, "all methods": {"on_each_member's_sign": {"agree": 2, "disagree": 1}, "on_each_pair's_order": {"agree": 2, "disagree": 0, "too_close_to_tell": 1}}, "HSE06-D3(BJ) against r²SCAN+rVV10": {"on_each_member's_sign": {"agree": 3, "disagree": 0}, "on_each_pair's_order": {"agree": 2, "disagree": 0, "too_close_to_tell": 1}, "mean_difference": -0.06, "mean_absolute_difference_as_percent_of_the_mean_size": 4.1, "mean_absolute_difference_in_changes_between_members_as_percent_of_their_mean_size": 105.0}, "rev-vdW-DF2 against r²SCAN+rVV10": {"on_each_member's_sign": {"agree": 3, "disagree": 0}, "on_each_pair's_order": {"agree": 3, "disagree": 0}, "mean_difference": 0.35, "mean_absolute_difference_as_percent_of_the_mean_size": 16.5, "mean_absolute_difference_in_changes_between_members_as_percent_of_their_mean_size": 25.0}, "RPBE against r²SCAN+rVV10": {"on_each_member's_sign": {"agree": 2, "disagree": 1}, "on_each_pair's_order": {"agree": 3, "disagree": 0}, "mean_difference": 1.95, "mean_absolute_difference_as_percent_of_the_mean_size": 91.5, "mean_absolute_difference_in_changes_between_members_as_percent_of_their_mean_size": 215.0}}}, {"quantity": "the reaction energy, in eV", "methods_and_checks": ["Plane-wave PAW DFT on slabs in VASP 6.6.1, with no zero-point terms. A learned potential proposed the structures, r²SCAN+rVV10 converged them, and any other method is a single point on those. This sort of step missed our check against measurements. Against 4 measured apparent activation energies, of silanes with silica's OH and of water with Al–CH₃, with zero-point terms added, r²SCAN+rVV10 was off by 0.27 eV on average (31% of their mean size), and too low in 2. On the same structures the error was 0.26 eV (30%) in HSE06-D3(BJ), 0.28 eV (33%) in rev-vdW-DF2, 0.48 eV (56%) in RPBE. Of 5 differences over 0.3 eV between those cases, r²SCAN+rVV10 had the right sign in 3, and was off by 0.45 eV (55%) on average. One reference was measured in supercritical CO₂, and one is our slope through two measured rates. No barrier of a metal precursor, or on a nitride, was checked. As a rough test of energies, one molecule's ligand exchanges in r²SCAN+rVV10 released this share of a whole cycle's measured heat, which includes the film's condensation: 72% for Al₂O₃. These checks, and any counts of repeated searches, are from calculations in our DFT code, another code. On our DFT code's structures for 81 cases, VASP's barriers and energies differed from that code's by a mean 0.016 eV in r²SCAN+rVV10 (1.4% of their mean size), by 0.009 eV or less in HSE06-D3(BJ) and RPBE (under 1%), and by 0.031 eV in rev-vdW-DF2 (3%). In the 38 quickest of 64 cases that were repeated whole, r²SCAN+rVV10's values differed by a median 0.013 eV (1%). But three of those searches ended with another path or site, and had values up to fourfold, or 1.5 eV, apart. RPBE has no dispersion term, so can put a state that dispersion binds, as it does a large adsorbed molecule, far too high. The methods' agreement is therefore also counted without it."], "members": [{"member": "amorphous InGaZnO₄ with 6.9 OH per nm²", "note": "It lies at whichever site of one amorphous patch its own search chose, so a difference from another member can be that of their sites.", "r²SCAN+rVV10": -3.28, "HSE06-D3(BJ)": -3.22, "rev-vdW-DF2": -3.04, "RPBE": -2.31}, {"member": "hydroxylated monoclinic HfO₂(001), with 7.6 bridging OH per nm²", "r²SCAN+rVV10": -3.47, "HSE06-D3(BJ)": -3.52, "rev-vdW-DF2": -3.18, "RPBE": -2.16}, {"member": "hydroxylated monoclinic ZrO₂(-111), with 4.5 bridging OH per nm²", "r²SCAN+rVV10": -3.43, "HSE06-D3(BJ)": -3.61, "rev-vdW-DF2": -3.09, "RPBE": -2.12}], "agreement": {"margin": 0.03, "all methods but RPBE": {"on_each_member's_sign": {"agree": 3, "disagree": 0}, "on_each_pair's_order": {"agree": 2, "disagree": 1}}, "all methods": {"on_each_member's_sign": {"agree": 3, "disagree": 0}, "on_each_pair's_order": {"agree": 0, "disagree": 3}}, "HSE06-D3(BJ) against r²SCAN+rVV10": {"on_each_member's_sign": {"agree": 3, "disagree": 0}, "on_each_pair's_order": {"agree": 2, "disagree": 1}, "mean_difference": -0.0567, "mean_absolute_difference_as_percent_of_the_mean_size": 2.8, "mean_absolute_difference_in_changes_between_members_as_percent_of_their_mean_size": 126.3}, "rev-vdW-DF2 against r²SCAN+rVV10": {"on_each_member's_sign": {"agree": 3, "disagree": 0}, "on_each_pair's_order": {"agree": 3, "disagree": 0}, "mean_difference": 0.29, "mean_absolute_difference_as_percent_of_the_mean_size": 8.5, "mean_absolute_difference_in_changes_between_members_as_percent_of_their_mean_size": 52.6}, "RPBE against r²SCAN+rVV10": {"on_each_member's_sign": {"agree": 3, "disagree": 0}, "on_each_pair's_order": {"agree": 1, "disagree": 2}, "mean_difference": 1.2, "mean_absolute_difference_as_percent_of_the_mean_size": 35.3, "mean_absolute_difference_in_changes_between_members_as_percent_of_their_mean_size": 178.9}}}]}